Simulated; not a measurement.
{"formula": "Ba5In6", "space_group": "P-6m2", "property": "magnetic moments under pressure", "method": {"name": "r²SCAN, from cells of slightly less and more volume with the shape and atoms relaxed, at 0 K", "program": "dft", "known_error": "In our tests of r²SCAN on three strongly magnetic metals, the net moment's fall with pressure was within 12% of the measured one in two of them, but three times too small in YFe₂, and in 29 crystals whose d ln m/d ln V was 1 or more, another meta-GGA found no magnetic order in half, and typically differed by a factor of two in the rest."}, "caution": "The crystal's structure or ground state is in some doubt; see the notes after the results.", "structure": {"cell": {"a": 6.36, "c": 11.651}, "sites": [["Ba", "1a", 0, 0, 0], ["Ba", "2h", "1/3", "2/3", 0.3291], ["Ba", "2i", "2/3", "1/3", 0.2031], ["In", "1c", "1/3", "2/3", 0], ["In", "2g", 0, 0, 0.3016], ["In", "3k", 0.8251, 0.1749, 0.5]], "relaxed_in": "r²SCAN", "starting_structure": "a calculated one from the Open Quantum Materials Database"}, "values": {"log_moment_slope_with_log_volume": 2.22, "hydrostatic_bulk_modulus_GPa": 26.8}, "ground_state": {"method": "r²SCAN", "program": "dft", "energy_above_hull_meV_per_atom": 43, "magnetic_order": "ferromagnetic", "kind_of_order_is_decided_in_this_method": false}, "notes_on_the_results": {"notes": ["With 2% less and more volume (steps of 0.02 in ln V), and the shape and atoms relaxed, in the same magnetic order, the pressure changes by +0.56 and −0.51 GPa, which is a bulk modulus of 26.8 GPa. Each 1% of volume changes a by 0.35% and c by 0.29%.", "The integral of the spin density's size, which is 0.09 μB per atom, changes by −4.97% when squeezed and by +3.91% when stretched, so d ln m/d ln V is 2.22. The net moment changes by −0.031 and +0.023 μB per formula unit.", "The remaining notes are on the crystal's structure and ground state.", "The magnetic order is undecided, since the lowest states are too close to rank with confidence. DFT often gives a metal weak moments that the real one lacks, so this one's may not be real."]}, "run_times": {"this_property": ["r²SCAN relaxation in a fixed cell, 5 runs (11 atoms, 320 k-points, spin-polarised): from 38 s (2 steps) to 59 s (3 steps) on 16 vCPUs (AMD EPYC), summing to 3.8 min."]}}